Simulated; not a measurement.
{"material": "amorphous Al₄₄Y₂₃Hf₁₉Ti₁₄ oxide", "nominal_atomic_percent": {"Al": 16.51, "Hf": 7.13, "O": 62.48, "Ti": 5.25, "Y": 8.63}, "how_its_cells_were_made": "The learned potential PET-MAD-S 1.6 cooled 6 melts of about 101 atoms (starting temperature 3200 to 4000 K) at 71 to 87 K/ps, with its pressure corrected to DFT's, to 45% of their starting temperature, and then to 300 K in a few ps. VASP, in r²SCAN+rVV10 without spin, then relaxed each glass's atoms and volume at 0 K. Springs kept the hot anions from pairing. So fast a quench leaves more disorder than a real glass has, and the composition may really crystallise or unmix.", "cell": "Number 3 of 6. One cell's values scatter about the glass's.", "atoms_in_the_cell": {"Al": 17, "Hf": 7, "O": 63, "Ti": 5, "Y": 9}, "structure": {"method": "A learned potential's quench, last relaxed in r²SCAN+rVV10 by our DFT code.", "cubic_cell_side_angstrom": 10.657, "positions_angstrom": {"Al": [[2.91, 8.95, 1.16], [7.66, 2.11, 5.84], [2.17, 10.3, 5.49], [10.28, 9.37, 9.51], [0.9, 6.55, 10.58], [3.55, 5.39, 9.46], [8.45, 7.16, 0.57], [4.64, 3.42, 0.84], [3.69, 0.86, 10.22], [9.36, 3.8, 7.83], [10.24, 5.52, 4.39], [1.44, 4.8, 6.96], [9.72, 10.62, 5.0], [4.62, 0.43, 7.12], [9.19, 2.0, 9.92], [1.29, 0.26, 3.08], [9.74, 4.77, 1.23]], "Hf": [[4.25, 3.6, 6.48], [6.16, 8.97, 2.59], [5.22, 8.19, 10.03], [9.32, 6.94, 7.81], [7.42, 9.62, 7.3], [1.75, 3.02, 4.29], [1.28, 1.26, 7.9]], "O": [[7.55, 10.38, 1.82], [3.28, 4.34, 0.2], [6.89, 8.1, 0.76], [3.69, 9.7, 10.36], [9.68, 2.88, 0.77], [5.8, 3.26, 10.23], [4.87, 1.05, 8.82], [0.71, 1.94, 2.78], [4.46, 8.13, 1.55], [10.6, 5.08, 7.89], [5.03, 4.45, 2.2], [9.62, 6.75, 5.63], [2.01, 4.13, 2.64], [10.32, 2.32, 8.47], [9.51, 4.57, 3.04], [0.21, 7.59, 9.22], [4.84, 1.71, 5.99], [3.66, 3.56, 4.56], [6.68, 9.46, 9.3], [3.51, 6.8, 4.25], [7.29, 7.64, 6.79], [8.69, 3.42, 6.28], [6.24, 8.0, 4.3], [3.14, 4.7, 7.89], [2.46, 6.69, 9.66], [9.34, 8.8, 0.37], [6.53, 3.26, 5.01], [1.74, 10.14, 1.6], [7.49, 1.19, 10.19], [5.12, 6.14, 9.93], [9.66, 0.3, 10.26], [2.89, 0.25, 7.07], [1.72, 6.58, 6.56], [10.18, 10.41, 3.29], [4.43, 8.01, 8.23], [2.25, 1.68, 9.63], [0.59, 4.79, 0.18], [8.56, 9.43, 5.51], [6.93, 2.41, 2.56], [0.75, 6.68, 3.69], [9.19, 9.06, 8.13], [5.27, 5.4, 6.19], [2.03, 2.92, 6.64], [10.07, 6.61, 1.11], [5.11, 10.43, 3.18], [7.95, 5.32, 0.94], [2.51, 0.95, 4.27], [1.85, 7.51, 1.26], [8.55, 7.88, 3.1], [8.26, 6.83, 9.5], [7.54, 5.74, 4.69], [3.93, 1.81, 1.08], [8.07, 5.31, 7.6], [8.21, 3.28, 9.12], [0.49, 0.28, 6.01], [2.91, 8.73, 6.01], [1.51, 9.2, 4.11], [8.62, 1.28, 4.67], [1.04, 10.05, 8.74], [7.35, 1.09, 7.3], [0.67, 4.44, 5.26], [6.03, 3.53, 7.68], [5.56, 9.76, 6.55]], "Ti": [[1.98, 7.43, 4.9], [7.03, 4.75, 6.13], [8.08, 7.66, 4.83], [6.47, 2.13, 8.91], [7.9, 10.04, 0.08]], "Y": [[0.01, 8.37, 2.4], [8.89, 1.51, 2.46], [6.97, 5.07, 9.54], [5.03, 1.84, 3.66], [4.95, 7.63, 6.06], [1.5, 2.93, 0.8], [7.12, 4.5, 2.9], [2.25, 8.28, 8.14], [3.25, 5.82, 2.29]]}}, "density": {"method": "The volume that VASP's r²SCAN+rVV10 gave after the learned potential's quench.", "known_error": "It was 4% from the measured density (root mean square) in 45 oxide glasses and dense films.", "g_per_cm3": 5.15}, "thermal_conductivity": {"method": "Calculated by the harmonic theory of Allen and Feldman, in r²SCAN+rVV10 without spin, by our plane-wave PAW DFT code. That relaxed the cell's atoms again at its volume, to 0.003 eV/Å, and found its force constants by perturbation theory, at 500 eV and Γ. They were interpolated to 4×4×4 wavevectors, with the long-ranged forces of the Born charges. A mode's diffusivity sums its couplings to the others by the heat flux, and we gave that sum's delta function a Gaussian's standard deviation of 1.3 meV, which is four spacings of the lower half of the modes. The modes have Bose–Einstein statistics, and the structure is frozen at every temperature. Anharmonicity, the long free paths of sound waves, any electrons' heat and a film's interfaces are left out.", "known_error": "It usually reads low, and it failed its check on films. For about 55 bulk oxide glasses at room temperature, it gave a median 0.8 of the measured value, and 0.65 to 1.1 for eight in ten. About a quarter of those were measured as diffusivities, which we multiplied by our own heat capacities. For 19 oxide and nitride films the median was 0.8 too, but that range was 0.5 to 1.6, and it predicted the changes between one laboratory's films no better than assuming none. In–Zn and In–Ga–Zn oxides read 0.45 to 0.75, and no oxide of Hf or Zr could be checked. Other temperatures are nearly unchecked, and the cold values can be much lower still, as Si₃N₄'s was at 100 K.", "at_300_k_w_per_m_k": 0.948, "along_x_y_and_z_at_300_k_w_per_m_k": [0.89, 1.05, 0.904], "by_temperature_w_per_m_k": {"100 K": 0.413, "150 K": 0.606, "200 K": 0.756, "250 K": 0.867, "300 K": 0.948, "400 K": 1.05, "500 K": 1.11, "600 K": 1.15}}, "dielectric_response": {"method": "Perturbation theory in r²SCAN+rVV10 by our DFT code, on a shifted 2×2×2 mesh, with the ions' part from the harmonic modes at Γ. One soft mode can dominate that part in a cell.", "known_error": "These weren't themselves checked against measurements. In 356 oxide cells both constants were a median 2% above those of a method in VASP, whose static constant erred by about 25% against measured oxides. That one was 1.6 to 1.8 times too high for five of nine films with much La or Zr, and only 0.4 to 0.6 of the four highest measured constants, those of Nb₂O₅, SrTa₂O₆, LaLuO₃ and a bismuth borate.", "electronic_dielectric_constant": 3.72, "static_dielectric_constant": 13.4, "mean_born_charges_e": {"Al": 2.88, "Hf": 4.68, "O": -2.2, "Ti": 4.47, "Y": 3.81}}, "run_times": ["r²SCAN+rVV10 relaxation, perturbation theory with a field and Allen–Feldman sums in our DFT code (101 atoms): 559 s on 16 vCPUs (AMD EPYC)."]}